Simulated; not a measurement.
{"formula": "Tl2IrF6", "space_group": "P-3m1", "property": "Mössbauer parameters", "of": {"nucleus": "193Ir"}, "method": {"name": "r²SCAN", "program": "dft", "known_error": "These runs use the DFT code's usual PAW data, as the ground state did."}, "notes": ["The hyperfine field rests on the calculated magnetic order, leaves out its orbital and dipolar parts, which can be as large, and isn't given as a value. It has hardly been tested at this nucleus, and may be several times off.", "Spin–orbit coupling is left out, which can move the gradients at and beside Tl and Ir. In our tests it moved some heavy elements' by next to nothing, and Bi's in Bi₂Se₃ by over half.", "The gradients are those of the magnetic state, whose order, uneven filling of the orbitals or slight distortion can give a site a gradient or an asymmetry that the structure's symmetry forbids.", "The gradient at Ir depends on how its open d shell is filled, which spin–orbit coupling, left out here, can change. In our tests on four salts of Fe with nearly degenerate d orbitals, the splittings were mostly 1.6 to 3 times too large.", "The remaining notes are on the crystal's structure and ground state.", "The magnetic orders were compared without spin–orbit coupling, which is strong on Ir, and can change which is lowest.", "r²SCAN can choose the wrong magnetic order, or give one to a crystal that really has none."], "caution": "The crystal's structure or ground state is in some doubt; see the notes after the results.", "structure": {"cell": {"a": 5.969, "c": 4.771}, "sites": [["Tl", "2d", "1/3", "2/3", 0.2916], ["Ir", "1a", 0, 0, 0], ["F", "6i", 0.1577, 0.8423, 0.7758]], "relaxed_in": "r²SCAN", "starting_structure": "a calculated one, made by putting other elements into a structure from the Materials Project or the Crystallography Open Database and relaxing it with the learned potential PET-OMat"}, "values": {"sites": {"Ir": {"isomer_shift_mm_per_s": -1.62, "quadrupole_splitting_mm_per_s": 6.72, "Vzz_1e21_V_per_m2": 43.6, "asymmetry": 0, "Vzz_axis": "along c", "contact_hyperfine_field_T": null}}}, "ground_state": {"method": "r²SCAN", "program": "dft", "energy_above_hull_meV_per_atom": 0, "magnetic_order": "antiferromagnetic"}, "notes_on_the_results": {"notes": ["The parameters are for atoms at rest. Velocities are for the γ ray of 73 keV. The splitting has the sign of eQVzz, for the ground level's tabulated quadrupole moment Q of +751 mb (Stone, IAEA, INDC(NDS)-0833, 2021).", "At Ir the calculation gives a contact hyperfine field of size 36.6 T.", "By Löwdin's projections in the DFT code, Ir's d orbitals hold 6.74 electrons, and dxy + dx²−y² − (dxz + dyz)/2 − dz² is +0.46, with z along the axis of Vzz. These counts move charge from anions to cations, so they compare only between sites with like neighbours, and to about 0.03 electron. A positive imbalance makes Vzz more positive, but uneven p orbitals, which aren't counted, often outweigh it.", "The isomer shift is against Ir metal, from the density at the nucleus by a straight line that is fitted to the measured shifts of 7 sites. So few sites make the known error itself unsure, and five of them are complex ions, which we calculated in salts of our own choice.", "The remaining notes are on the crystal's structure and ground state.", "Without a U, the gap in r²SCAN of a compound with moments on an open d shell can be several times too narrow.", "We don't give the band gap with spin–orbit coupling, which is in doubt."]}, "run_times": {"this_property": ["r²SCAN single point with electric field gradients (18 atoms, 192 k-points, spin-polarised): 31 s on 16 vCPUs (Intel Xeon).", "r²SCAN single point (18 atoms, 192 k-points, spin-polarised): 58 s on 16 vCPUs (Intel Xeon).", "Together these used 24 vCPU-minutes."]}}